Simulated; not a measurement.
{"formula": "ZrVFe", "space_group": "Amm2", "property": "electric field gradients and quadrupole couplings", "method": {"name": "r²SCAN", "program": "dft", "known_error": "In our tests on 74 crystals, none a known magnet or with a U, 83 quadrupole couplings lay typically 10% from the measured ones, but small ones can be far off, and in four salts with nearly degenerate d orbitals Fe's Mössbauer splittings were mostly 1.6 to 3 times too large."}, "notes": ["The gradients are for atoms at rest. Vzz is the tensor's principal value of largest size. A coupling is the size of eQVzz/h, for the isotope's tabulated quadrupole moment Q (Stone, IAEA, INDC(NDS)-0833, 2021). A site's number counts its element's sites in the structure's order.", "The gradients are those of the magnetic state, whose order, uneven filling of the orbitals or slight distortion can give a site a gradient or an asymmetry that the structure's symmetry forbids. Where it makes a site's atoms differ, the largest is given. An NQR line leaves out the hyperfine field of that order, which would split it.", "The remaining notes are on the crystal's structure and ground state.", "r²SCAN puts the magnetic metals Cr, Fe and Co too low in energy beside many of their compounds, so one that has been made can seem unstable, most of all where that element is among its competing phases.", "r²SCAN can give a metal moments that are too large, or that the real one lacks, and can choose the wrong order."], "values": {"sites": {"Zr1": {"Vzz_1e21_V_per_m2": 1.9, "asymmetry": 0.53, "isotope": "91Zr", "quadrupole_coupling_size_MHz": 8.07, "highest_NQR_line_MHz": 2.31}, "Zr2": {"Vzz_1e21_V_per_m2": 0.97, "asymmetry": 0.16, "isotope": "91Zr", "quadrupole_coupling_size_MHz": 4.12, "highest_NQR_line_MHz": 1.23}, "V1": {"Vzz_1e21_V_per_m2": -3.38, "asymmetry": 0.01, "Vzz_axis": "along a", "isotope": "51V", "quadrupole_coupling_size_MHz": 4.25, "highest_NQR_line_MHz": 0.91}, "V2": {"Vzz_1e21_V_per_m2": 0.5, "asymmetry": 0.6, "Vzz_axis": "at 84° to its shortest bond (to Fe)", "isotope": "51V", "quadrupole_coupling_size_MHz": 0.623, "highest_NQR_line_MHz": 0.128}, "Fe1": {"Vzz_1e21_V_per_m2": -1.6, "asymmetry": 0.32}, "Fe2": {"Vzz_1e21_V_per_m2": -3.75, "asymmetry": 0.17}, "Fe3": {"Vzz_1e21_V_per_m2": -3.28, "asymmetry": 0.04}}}, "structure": {"cell": {"a": 8.362, "b": 5.129, "c": 8.799}, "sites": [["Zr", "4c", 0.1904, 0, 0], ["Zr", "4c", 0.3172, 0, 0.3319], ["V", "4c", 0.2545, 0, 0.6652], ["V", "4d", 0, 0.2447, 0.2563], ["Fe", "2a", 0, 0, 0.5025], ["Fe", "2b", 0.5, 0, 0.8362], ["Fe", "4e", 0.5, 0.2446, 0.0811]], "relaxed_in": "r²SCAN", "starting_structure": "a calculated one from the Materials Project"}, "ground_state": {"method": "r²SCAN", "program": "dft", "energy_above_hull_meV_per_atom": 11, "magnetic_order": "ferrimagnetic"}, "notes_on_the_results": {"notes": ["By Löwdin's projections, V1's d orbitals hold 3.93 electrons, and dxy + dx²−y² − (dxz + dyz)/2 − dz² is −0.06, with z along the axis of Vzz; V2's d orbitals hold 3.99 electrons, and dxy + dx²−y² − (dxz + dyz)/2 − dz² is −0.10, with z along the axis of Vzz. These counts move charge from anions to cations, so they compare only between sites with like neighbours, and to about 0.03 electron. A positive imbalance makes Vzz more positive, but uneven p orbitals, which aren't counted, often outweigh it.", "At Zr1, Zr2, Fe1, Fe2 and Fe3, a coarser mesh of k-points may change the gradient by up to a quarter, or by 0.04 × 10²¹ V/m² where it is small.", "The remaining notes are on the crystal's structure and ground state.", "The crystal lies 11 meV per atom above another structure of this formula, one from Alexandria in space group Imma."]}, "run_times": {"this_property": ["r²SCAN single point with electric field gradients, 2 runs (12 atoms, spin-polarised): 67 s (500 k-points) and 1.9 min (1,080 k-points) on 16 vCPUs (AMD EPYC).", "r²SCAN single point (12 atoms, 500 k-points, spin-polarised): 83 s on 16 vCPUs (AMD EPYC).", "Together these used 70 vCPU-minutes."]}}